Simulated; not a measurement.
{"formula": "Ba2SnSbAs", "space_group": "P2_1/m", "property": "Seebeck coefficient against doping and temperature", "of": {"carriers": "holes"}, "method": {"name": "Boltzmann equation at a constant relaxation time, on r²SCAN's bands with spin–orbit coupling and without rVV10", "program": "The DFT code and BoltzTraP2 26.3.1", "known_error": "In our tests on six undoped semimetals at 300 K, it had the wrong sign in four, and missed the measured coefficients by 9 to 177 μV/K. In later tests with the DFT code on ScAs and WSi₂, whose bands overlap by over 1 eV, it had the right signs, and missed their small coefficients by up to 7 μV/K. In our tests on 18 doped crystals with gaps under 1 eV in r²SCAN, it missed 76 measured coefficients by 24 μV/K in the median, and nine in ten by under 100. Our checks add no k-points between the lines that a note describes, so a value can occasionally be off by several times what they show, above all where many bands cross near an edge, as in a supercell."}, "notes": ["The undoped values hang on the gap, and the coefficient above all on the assumption that electrons and holes have the same relaxation time.", "Each mass is that of one parabolic band with as many holes and the same conductivity or Seebeck coefficient. Those are of the holes alone, and count the undoped crystal's own among them.", "The values without an axis are for grains of all orientations side by side. In so low a symmetry the axes are the conductivity's principal ones, which are found anew at each doping and temperature.", "While one sign of carrier conducts, the coefficient depends on how the relaxation time changes with energy, and not on its length. The second set of values has scattering in proportion to the density of states, which in doped crystals missed measurements by more, nearly always falling short, and sometimes had the wrong sign.", "The highest power factor is sought among the dopings of 10¹⁷ to 10²¹ per cm³ that give the coefficient the carriers' own sign, and leave the Fermi level within 0.5 eV of the gap.", "Doping only moves the Fermi level in the static crystal's bands, which is crude at 10²¹ per cm³. Phonon drag and polarons are left out, and whether the crystal can be so doped or so heated isn't calculated."], "caution": "Some of these results are doubtful; see the notes after them.", "values": {"net_doping_per_cm3": [1e+18, 1e+19, 1e+20, 1e+21], "seebeck_coefficient_microvolt_per_K": {"300 K": [-47, 224, 101, 16], "600 K": [-100, -14, 154, 32], "900 K": [-103, -78, 119, 50]}, "seebeck_coefficient_with_scattering_by_density_of_states_microvolt_per_K": {"300 K": [-196, 101, 55, 5], "600 K": [-153, -140, 66, 19], "900 K": [-126, -126, -29, 26]}, "seebeck_coefficient_by_axis_microvolt_per_K": {"best conducting": {"300 K": [-113, 218, 112, 25], "600 K": [-135, -56, 164, 44], "900 K": [-134, -111, 113, 61]}, "second": {"300 K": [34, 243, 103, -8], "600 K": [-46, 79, 157, 0], "900 K": [-35, 6, 156, 23]}, "third": {"300 K": [73, 208, 63, 15], "600 K": [-14, 16, 97, 17], "900 K": [-32, -28, 54, 28]}}, "conductivity_over_relaxation_time_1e18_per_ohm_m_s": {"300 K": [0.18, 0.4, 3.4, 20], "600 K": [1.3, 1.1, 3.2, 20], "900 K": [3.0, 2.8, 3.5, 19]}, "conductivity_over_relaxation_time_by_axis_1e18_per_ohm_m_s": {"best conducting": {"300 K": [0.32, 0.58, 5.2, 44], "600 K": [2.5, 2.1, 5.3, 43], "900 K": [6.2, 5.7, 6.3, 40]}, "second": {"300 K": [0.13, 0.39, 3.4, 15], "600 K": [0.79, 0.79, 3.1, 14], "900 K": [1.7, 1.7, 3.0, 13]}, "third": {"300 K": [0.09, 0.24, 1.6, 2.9], "600 K": [0.51, 0.5, 1.2, 2.8], "900 K": [1.0, 1.0, 1.1, 2.7]}}, "undoped_seebeck_coefficient_microvolt_per_K": {"300 K": -135, "600 K": -108, "900 K": -106}, "undoped_seebeck_coefficient_with_scattering_by_density_of_states_microvolt_per_K": {"300 K": -215, "600 K": -153, "900 K": -126}, "undoped_seebeck_coefficient_by_axis_microvolt_per_K": {"best conducting": {"300 K": -184, "600 K": -141, "900 K": -136}, "second": {"300 K": -87, "600 K": -58, "900 K": -39}, "third": {"300 K": 6, "600 K": -19, "900 K": -32}}, "undoped_conductivity_over_relaxation_time_1e18_per_ohm_m_s": {"300 K": 0.2, "600 K": 1.3, "900 K": 3.0}, "undoped_conductivity_over_relaxation_time_by_axis_1e18_per_ohm_m_s": {"best conducting": {"300 K": 0.39, "600 K": 2.6, "900 K": 6.3}, "second": {"300 K": 0.14, "600 K": 0.81, "900 K": 1.7}, "third": {"300 K": 0.089, "600 K": 0.51, "900 K": 1.0}}, "undoped_carriers_of_each_sign_per_cm3": {"300 K": 1.3e+18, "600 K": 9.4e+18, "900 K": 2.5e+19}, "fermi_level_below_the_valence_band_top_eV": {"300 K": [-0.05, -0.01, 0.09, 0.39], "600 K": [-0.08, -0.05, 0.07, 0.39], "900 K": [-0.1, -0.08, 0.03, 0.38]}, "conductivity_mass_in_electron_masses": {"300 K": [0.74, 0.75, 0.83, 1.4], "600 K": [0.85, 0.85, 0.91, 1.4], "900 K": [0.96, 0.96, 1.0, 1.5]}, "seebeck_mass_in_electron_masses": {"300 K": [0.73, 0.74, 0.79, 0.55], "600 K": [0.77, 0.77, 0.78, 0.54], "900 K": [0.75, 0.75, 0.75, 0.57]}, "highest_power_factor_over_relaxation_time_1e10_W_per_m_K2_s": {"300 K": 3.6, "600 K": 8.2, "900 K": 11}, "doping_at_that_power_factor_per_cm3": {"300 K": 6e+19, "600 K": 2e+20, "900 K": 3e+20}, "seebeck_coefficient_at_that_power_factor_microvolt_per_K": {"300 K": 126, "600 K": 129, "900 K": 118}, "gap_of_these_bands_eV": 0.09}, "structure": {"cell": {"a": 7.517, "b": 4.628, "c": 11.567, "beta": 107.7}, "sites": [["Ba", "2e", 0.1732, 0.25, 0.3837], ["Ba", "2e", 0.7651, 0.25, 0.0085], ["Sn", "2e", 0.315, 0.25, 0.7782], ["Sb", "2e", 0.6734, 0.25, 0.3732], ["As", "2e", 0.9818, 0.25, 0.8183]], "relaxed_in": "r²SCAN+rVV10", "starting_structure": "a calculated one from the Alexandria database"}, "ground_state": {"method": "r²SCAN+rVV10", "program": "dft", "energy_above_hull_meV_per_atom": 58, "magnetic_order": "none"}, "notes_on_the_results": {"notes": ["The undoped crystal's own electrons and holes change the coefficient by 10 μV/K or more up to 10¹⁹ per cm³ at 300 K, up to 10²⁰ at 600 K and up to 10²⁰ at 900 K, and the second set's often at heavier doping and lower temperature too. Those values, of which some even have their sign reversed, hang on the gap, and on giving electrons and holes the same relaxation time. r²SCAN usually makes a gap too narrow. HSE06 gives these bands a gap of 0.28 eV.", "The bands have a gap of 0.09 eV, against a gap of 0.12 eV without spin–orbit coupling. A narrow gap or an overlap can change much with the method, and these results with it.", "Within 0.3 eV of their top, the valence bands have maxima at the zone-boundary point k = (0, 0, 0.5) (one valley). Here k is in the reciprocal axes of the conventional cell. Valleys with a barrier of under 15 meV between them count as one. Where two bands cross, the interpolation can make the crossing look like a valley.", "The sums count the calculated bands' states within 1.2 eV of the band edges, with BoltzTraP2's limit on the Fermi function's argument (fd._FD_XMAX) set to 60. For the second set, our script finds the mean squared velocity at each energy in bins of 0.005 meV, on up to eight randomly shifted k-meshes.", "BoltzTraP2 interpolated the bands from 781 k-points that symmetry leaves distinct, and misses further points near the edges by about 1 meV. The crystal's lattice planes lie up to 11.0 Å apart, so each k-point near a band edge was put on a line of 16 across the zone, at right angles to those planes. As a check, the sums were repeated with lines of half as many, and with a Fourier series that is smoother from one line to the next, and on a coarser mesh of the interpolated bands, each time with other random shifts. That changes the given tables of Seebeck coefficients and conductivities by 3% or less, with a coefficient's size taken as at least 86 μV/K and at most 500.", "The remaining notes are on the crystal's structure and ground state.", "In r²SCAN+rVV10, a gap as narrow as this crystal's is often half the real one, or less."]}, "run_times": {"this_property": ["r²SCAN single point, 2 runs (10 atoms): 10 s (24 k-points) and 20 s (96 k-points) on 4 vCPUs (AMD EPYC).", "r²SCAN single point with band energies (10 atoms, 60 k-points, bands at 92 k-points): 14 s on 16 vCPUs (AMD EPYC).", "r²SCAN single point with band energies (10 atoms, 60 k-points, bands at 10 k-points): 19 s on 4 vCPUs (AMD EPYC).", "r²SCAN+SOC single point with band energies, 4 runs (10 atoms, 48 k-points): from 24 s (bands at 36 k-points) to 59 s (bands at 100 k-points) on 16 vCPUs, summing to 2.5 min.", "r²SCAN+SOC single point with band energies, 3 runs (10 atoms, 48 k-points, bands at 190 k-points): 95 s to 3.0 min each on 16 vCPUs (Intel Xeon), summing to 7.0 min.", "BoltzTraP2, band interpolation and Boltzmann transport, 4 runs (10 atoms, 7 bands): from 16 s to 29 s (both of those: 781 irreducible k-points) on 4 vCPUs (Intel Xeon), summing to 83 s.", "BoltzTraP2, band interpolation and search for valleys (10 atoms, 7 bands, 217 irreducible k-points): 5 s on 4 vCPUs (AMD EPYC).", "Together these used 2.7 vCPU-hours."]}}